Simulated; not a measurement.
{"material": "Pmc2₁ AlGaN₂(010) on Fm-3m TiN(100)", "what": "A dielectric film's permittivity, and the inverse capacitance of its ideal interface, calculated in r²SCAN+rVV10", "check_against_measurements": "The interface capacitance from this method failed its check against measurements, so it is only an ideal, abrupt interface's and shouldn't be taken for a real device's. On six measured capacitors it did worse than guessing, being about 60 m²/F too low for two of amorphous Al₂O₃, for which sapphire stood in, and from 7 too low to 9 too high for the others. The permittivities were far better than guessing, but also missed the bars that were set beforehand: the static one through a few crystals with soft modes, and the electronic one narrowly.", "cell": {"method": "Both lattices are from r²SCAN+rVV10 in VASP, and the electrode is strained to fit the film. This is the pair's smallest fit, whose faces needn't be those that would grow. The learned potential PET-MAD, with D3's dispersion, relaxed 32 placings and chose the endings and how the two lie. r²SCAN+rVV10 in our DFT code then relaxed the stack to 0.01 eV/Å, within any symmetry that it nearly had, and with the electrode's last 3 Å held where that potential left it. The DFT runs have no spin. It wasn't searched for unstable modes, and nothing tests whether the two would react.", "film": {"bulk_lattice_lengths_A": [3.141, 5.435, 5.088], "atoms": 96, "thickness_between_outer_atoms_A": 19.9, "plane_at_the_interface_before_relaxing": "3 N and 3 Ga"}, "electrode": {"bulk_lattice_lengths_A": [4.233, 4.233, 4.233], "atoms": 50, "thickness_between_outer_atoms_A": 8.6, "plane_at_the_interface_before_relaxing": "5 Ti and 5 N", "strain_in_the_plane": "+5.0% and +2.0%"}, "shortest_distance_across": "2.13 Å, from the electrode's Ti to the film's N"}, "warnings": ["The film is one ordered cell that stands in for an alloy, and its face is named on that cell's axes."], "definitions": "The permittivity is along the film's normal. For a film of thickness t, 1/C per area is t/(ε ε₀) plus this one interface's inverse capacitance, and a capacitor's other interface adds its own. t counts from where the film would begin if all its atoms had the density of its middle, and each Å by which that plane is moved into the film adds 11.29/ε m²/F. A negative value only means that the film acts thinner than t. The added oxide thickness is the same quantity in Å of SiO₂. The electrode's imperfect screening is included. A small part of that, the Fermi level's rise within its bands, was worked out from its levels outside the program. Here t counts from 1.16 Å above the electrode's highest atom. Our DFT code's own output counts t from the input's dielectric_boundary, midway between the two sides, and lacks that small part, so it prints another value.", "with_relaxed_ions": {"method": "r²SCAN+rVV10, on 8×2 k-points with 0.15 eV of Gaussian smearing. A charged sheet over the film draws in 3×10¹² electrons per cm², and the values come from a straight line through the potential's change in the film. The ions relax in its field, at 0 K, with the film free along its normal and in shear but clamped in its plane. Constant forces cancel those that the first relaxation left.", "program": "Our DFT code (PAW, 500 eV)", "known_error": "The permittivity was a median of 4% from measurements at room temperature, on 39 crystals, but four of the five measured above 30 came out 18 to 110% too high. The inverse capacitance failed its check, and in trials on about 40 stacks a thicker film, a tighter relaxation or an electrode's finer k-mesh moved it by up to 0.8 m²/F, but for one that then fell into another structure.", "warnings": ["Some of these results are doubtful; see the notes after them."], "errors_from_the_lines_bend_and_any_leak_alone": {"permittivity": 0.2, "inverse_capacitance_m2_per_F": 0.3}, "static_permittivity": 8.78, "inverse_interface_capacitance_m2_per_F": -1.7, "added_oxide_thickness_A": -0.6, "notes_on_the_results": {"warnings": ["The gate stack's results may be inaccurate because the permittivity varies by 1.9% near the middle of the film. Use a thicker film of one material."]}}, "with_frozen_ions": {"method": "r²SCAN+rVV10, on 8×2 k-points with 0.15 eV of Gaussian smearing. A charged sheet over the film draws in 3×10¹² electrons per cm², and the values come from a straight line through the potential's change in the film. The ions are frozen.", "program": "Our DFT code (PAW, 500 eV)", "known_error": "The permittivity was 5% too high on average, against 36 measured crystals. This inverse capacitance wasn't compared with measurements. A k-mesh twice as fine moved it by up to 0.3 m²/F on ten electrodes. VASP repeated it within 0.5 on five of the six stacks that had a value in both codes.", "warnings": ["Some of these results are doubtful; see the notes after them."], "errors_from_the_lines_bend_and_any_leak_alone": {"permittivity": 0.06, "inverse_capacitance_m2_per_F": 0.3}, "electronic_permittivity": 4.76, "inverse_interface_capacitance_m2_per_F": -1.3, "added_oxide_thickness_A": -0.5, "notes_on_the_results": {"warnings": ["The gate stack's results may be inaccurate because the permittivity varies by 1.2% near the middle of the film. Use a thicker film of one material."]}}, "bulk_crystal": {"method": "The dielectric response of the film's bulk crystal in r²SCAN+rVV10, along the film's normal, at 0 K and in a fixed cell", "program": "our DFT code", "known_error": "Against measurements, the electronic value was 5% too high on average (41 crystals). The static one was a median of 5% off (43), but up to 60% too high where a mode is soft, and over three times too high in rutile.", "pressure_at_this_lattice_GPa": -0.4, "static_permittivity": 8.62, "electronic_permittivity": 4.74}, "structure": {"about": "As relaxed above. The first 96 atoms are the film's.", "cell_in_the_plane_A": [[3.141, 0.0], [0.0, 15.263]], "symbols": "Ga N Al N N Al N Ga Ga N Al N N Al N Ga Ga N Al N N Al N Ga Ga N Al N N Al N Ga Ga N Al N N Al N Ga Ga N Al N N Al N Ga Ga N Al N N Al N Ga Ga N Al N N Al N Ga Ga N Al N N Al N Ga Ga N Al N N Al N Ga Ga N Al N N Al N Ga Ga N Al N N Al N Ga Ti N Ti N Ti N Ti N Ti N Ti N Ti N Ti N Ti N Ti N Ti N Ti N Ti N Ti N Ti N Ti N Ti N Ti N Ti N Ti N Ti N Ti N Ti N Ti N Ti N", "positions_A": "3.15 0.40 36.27; 0.01 2.19 36.47; 1.58 2.76 35.71; 1.58 4.65 35.60; 1.58 2.14 33.86; 1.58 0.25 33.79; 3.15 4.74 32.95; 3.15 2.78 32.94; 0.01 0.25 31.09; 0.01 2.20 31.07; 1.58 2.79 30.20; 1.58 4.68 30.16; 1.58 2.13 28.44; 1.58 0.24 28.40; 0.01 4.75 27.52; 0.01 2.79 27.51; 0.01 0.25 25.68; 0.01 2.21 25.66; 1.58 2.79 24.79; 1.58 4.68 24.72; 1.58 2.13 23.03; 1.58 0.24 22.99; 0.01 4.76 22.07; 0.01 2.80 22.12; 0.01 0.25 20.27; 3.15 2.21 20.28; 1.58 2.81 19.45; 1.58 4.68 19.26; 1.58 2.10 17.73; 1.58 0.25 17.57; 0.01 4.55 16.58; 3.15 2.68 16.87; 3.15 5.48 36.26; 0.01 7.28 36.46; 1.58 7.85 35.70; 1.58 9.74 35.59; 1.58 7.22 33.85; 1.58 5.34 33.78; 3.15 9.83 32.94; 3.15 7.86 32.93; 0.01 5.34 31.08; 0.01 7.29 31.06; 1.58 7.87 30.19; 1.58 9.76 30.15; 1.58 7.22 28.42; 1.58 5.33 28.39; 0.01 9.83 27.51; 0.01 7.88 27.48; 0.01 5.34 25.66; 0.01 7.29 25.62; 1.58 7.88 24.75; 1.58 9.76 24.71; 1.58 7.23 22.97; 1.58 5.34 22.95; 0.01 9.83 22.05; 0.01 7.88 22.03; 3.15 5.34 20.19; 0.01 7.30 20.17; 1.58 7.87 19.30; 1.58 9.76 19.21; 1.58 7.13 17.51; 1.58 5.20 17.39; 0.01 9.82 16.58; 3.15 7.92 16.72; 3.15 10.57 36.26; 0.01 12.36 36.46; 1.58 12.94 35.71; 1.58 14.83 35.60; 1.58 12.31 33.86; 1.58 10.43 33.78; 3.15 14.92 32.95; 3.15 12.95 32.94; 0.01 10.42 31.08; 0.01 12.38 31.07; 1.58 12.96 30.20; 1.58 14.85 30.17; 1.58 12.31 28.43; 1.58 10.42 28.38; 0.01 14.92 27.53; 0.01 12.96 27.50; 0.01 10.42 25.65; 0.01 12.38 25.64; 1.58 12.96 24.77; 1.58 14.85 24.75; 1.58 12.30 23.01; 1.58 10.41 22.93; 0.01 14.92 22.12; 0.01 12.96 22.08; 0.01 10.41 20.17; 0.01 12.37 20.23; 1.58 12.96 19.38; 1.58 14.85 19.34; 1.58 12.37 17.60; 1.58 10.48 17.41; 0.01 15.11 16.65; 0.01 13.13 16.69; 0.01 12.74 6.15; 1.58 11.21 6.00; 1.58 11.21 8.12; 0.01 12.74 8.10; 0.01 12.77 10.17; 1.58 11.21 10.18; 1.58 11.11 12.21; 0.01 12.74 12.23; 0.01 12.62 14.18; 1.58 11.20 14.30; 0.01 9.68 6.15; 1.58 8.16 6.00; 1.58 8.16 8.12; 0.01 9.69 8.10; 0.01 9.67 10.17; 1.58 8.15 10.20; 1.58 8.21 12.29; 0.01 9.67 12.29; 0.01 9.66 14.46; 1.58 8.14 14.36; 0.01 6.63 6.15; 1.58 5.11 6.00; 1.58 5.11 8.12; 0.01 6.63 8.10; 0.01 6.63 10.17; 1.58 5.10 10.19; 1.58 5.05 12.24; 0.01 6.64 12.27; 0.01 6.60 14.23; 1.58 5.17 14.25; 0.01 3.58 6.15; 1.58 2.06 6.00; 1.58 2.05 8.12; 0.01 3.58 8.10; 0.01 3.56 10.20; 1.58 2.04 10.24; 1.58 2.04 12.42; 0.01 3.57 12.32; 0.01 3.71 14.39; 1.58 2.06 14.50; 0.01 0.53 6.15; 1.58 14.27 6.00; 1.58 14.26 8.12; 0.01 0.53 8.10; 0.01 0.54 10.19; 1.58 14.28 10.20; 1.58 14.31 12.29; 0.01 0.53 12.36; 0.01 0.41 14.56; 1.58 14.22 14.30"}, "run_times": ["structure search with the learned potential PET-MAD and D3 (146 atoms): 270 s on 16 vCPUs (AMD EPYC).", "r²SCAN+rVV10 relaxation of the stack in our DFT code (146 atoms): 1,672 s on 16 vCPUs (AMD EPYC).", "r²SCAN+rVV10 gating of the stack with frozen ions in our DFT code (146 atoms): 758 s on 16 vCPUs (AMD EPYC).", "r²SCAN+rVV10 gating of the stack with relaxed ions in our DFT code (146 atoms): 1,905 s on 32 vCPUs (AMD EPYC).", "r²SCAN+rVV10 dielectric response of the bulk crystal in our DFT code (8 atoms): 27 s on 16 vCPUs (AMD EPYC)."]}